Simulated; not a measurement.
{"formula": "C15H14BrNO2", "space_group": "P-1", "property": "refractive index and optical absorption", "method": {"name": "r²SCAN+rVV10 by independent particles, moved to HSE06's gap, without excitons, local fields, phonons or spin–orbit coupling", "program": "dft", "known_error": "In our tests on three crystals of molecules or rare-gas atoms the refractive index was 6 to 9% too high, partly because their relaxed cells are denser than the measured ones."}, "notes": ["Local fields, which are strong in a molecule or a molecular ion, would lower the index most along its bonds, and can halve the birefringence, though they hardly changed a carbonate's.", "The onsets rest on HSE06's gap, which is too narrow in such crystals, and leave out excitons, which lower a real edge and so take back much of that error, or reverse it. In our two tests, that gap lay 0.3 and 0.4 eV above the measured edge of absorption.", "The remaining notes are on the crystal's structure and ground state.", "In a crystal of molecules, the gap in r²SCAN+rVV10 was typically 35 to 45% narrower than by G₀W₀ in our tests."], "values": {"refractive_index_at_long_wavelengths": 1.79, "electronic_permittivity": 3.22, "refractive_index_at_589_nm": 1.84, "refractive_index_at_589_nm_by_polarisation": {"at 45° from a": 1.63, "at 19° from b": 1.85, "at 47° from c": 2.01}, "birefringence_at_long_wavelengths": 0.334, "birefringence_at_589_nm": 0.377, "abbe_number": 23, "onset_of_direct_absorption_at_1_per_μm_eV": 4.43, "onset_above_band_gap_eV": 0.33, "onset_of_direct_absorption_at_10_per_μm_eV": 4.54, "direct_absorption_at_589_nm_per_μm": 0, "efficiency_of_an_ideal_solar_cell_0.5_μm_thick_by_direct_absorption_percent": 0.0}, "structure": {"cell": {"a": 4.808, "b": 11.646, "c": 11.618, "alpha": 77.02, "beta": 85.75, "gamma": 85.16}, "sites": [["C", "2i", 0.0555, 0.4394, 0.3221], ["C", "2i", 0.0576, 0.4188, 0.8581], ["C", "2i", 0.0867, 0.5497, 0.2468], ["C", "2i", 0.0792, 0.1319, 0.0871], ["C", "2i", 0.1248, 0.637, 0.7052], ["C", "2i", 0.1956, 0.2412, 0.0064], ["C", "2i", 0.2335, 0.497, 0.8842], ["C", "2i", 0.2702, 0.6056, 0.8077], ["C", "2i", 0.2892, 0.0623, 0.1695], ["C", "2i", 0.32, 0.0648, 0.6779], ["C", "2i", 0.3658, 0.1053, 0.2646], ["C", "2i", 0.3907, 0.6036, 0.3732], ["C", "2i", 0.3885, 0.1095, 0.7722], ["C", "2i", 0.4148, 0.9548, 0.1521], ["C", "2i", 0.4391, 0.9576, 0.6584], ["H", "2i", 0.0089, 0.0776, 0.0309], ["H", "2i", 0.1092, 0.8405, 0.8644], ["H", "2i", 0.1704, 0.4127, 0.4015], ["H", "2i", 0.1927, 0.7144, 0.057], ["H", "2i", 0.1511, 0.7221, 0.6455], ["H", "2i", 0.2421, 0.5855, 0.4501], ["H", "2i", 0.2705, 0.1889, 0.2795], ["H", "2i", 0.2929, 0.1932, 0.7861], ["H", "2i", 0.3385, 0.4717, 0.966], ["H", "2i", 0.3603, 0.9192, 0.0787], ["H", "2i", 0.4085, 0.6651, 0.83], ["H", "2i", 0.3834, 0.9246, 0.5837], ["H", "2i", 0.5007, 0.6808, 0.3757], ["H", "2i", 0.4598, 0.4725, 0.6261], ["O", "2i", 0.2483, 0.6323, 0.2665], ["O", "2i", 0.4425, 0.2621, 0.0054], ["N", "2i", 0.0077, 0.3101, 0.9355], ["Br", "2i", 0.0649, 0.1555, 0.5695]], "relaxed_in": "r²SCAN+rVV10", "starting_structure": "a measured one from the Crystallography Open Database"}, "ground_state": {"method": "r²SCAN+rVV10", "program": "dft", "energy_above_hull_meV_per_atom": 224, "magnetic_order": "none"}, "notes_on_the_results": {"notes": ["Every transition is moved up by 0.81 eV, which makes the least direct gap 4.43 eV, as in HSE06. The band gap in HSE06 is 4.10 eV, and without phonons nothing is absorbed between the two.", "The transition across r²SCAN+rVV10's least direct gap, at Γ, is weak: its Kane energy 2|p|²/m is 0.14 eV, as a mean over polarisations. The first transition at that point whose mean Kane energy is 1 eV or more lies 0.37 eV higher.", "Some polarisation reaches 1 per μm at 4.43 eV, and at 4.60 eV all of them do, a spread of 0.18 eV. The first polarisation lies at 50° from b and the last at 48° from a, 78° apart.", "Up to 11 eV, the mean ε₂, smoothed by 0.1 eV, has 6 peaks, of which the lowest in energy and the most prominent are 2.8 at 4.7 eV, 4.2 at 5.4 eV, 4.1 at 6.1 eV and 1.7 at 8.8 eV.", "The remaining notes are on the crystal's structure and ground state.", "Its volume ends 9% smaller than in the measured structure from which it began. The calculation leaves out thermal and zero-point expansion."]}, "run_times": {"this_property": ["HSE06 single point with band energies (66 atoms, 12 k-points, bands at 4 k-points): 32 s on 32 vCPUs (Intel Xeon).", "r²SCAN+rVV10 single point with independent-particle optics (66 atoms, 32 k-points, 254 bands, k·p interpolation between the k-points): 2.0 min on 16 vCPUs (Intel Xeon).", "r²SCAN+rVV10 single point with independent-particle optics (66 atoms, 32 k-points, 1 k-point for the optics, 98 empty bands): 40 s on 16 vCPUs (Intel Xeon).", "Together these used 60 vCPU-minutes."]}}